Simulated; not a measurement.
{"formula": "La2Ni3Si5", "space_group": "Ibam", "property": "Bader charges", "method": {"name": "r²SCAN, with Bader's analysis of the density", "program": "our DFT code", "known_error": "In our tests on over 100 crystals, our DFT code's and VASP's mean charges of an element differed by 0.01 e in the median, and by about 0.3 e at most, in perchlorates, where our DFT code's match a calculation with all the electrons."}, "notes": ["Sites are numbered by element in the order of the structure's list, and are given only where an element's atoms differ by 0.05 e or more.", "A Bader charge is not an oxidation state: in a salt it's usually smaller, and in an alloy it also counts how the atoms share the space.", "Our own script averages the atoms' charges, and gives any maximum of the density on a bond between two like atoms of a non-metal or metalloid to those atoms.", "Electrons between the atoms, as in an electride, count as an atom's unless the density has a maximum there."], "structure": {"cell": {"a": 9.748, "b": 11.497, "c": 5.807}, "sites": [["La", "8j", 0.2416, 0.3714, 0], ["Ni", "4a", 0, 0, 0.25], ["Ni", "8j", 0.1127, 0.6309, 0], ["Si", "4b", 0.5, 0, 0.25], ["Si", "8g", 0, 0.2431, 0.25], ["Si", "8j", 0.1399, 0.1116, 0]], "relaxed_in": "r²SCAN", "starting_structure": "a calculated one from the Alexandria database"}, "values": {"mean_charges_e": {"La": 1.46, "Ni": -0.64, "Si": -0.2}, "charges_of_unlike_sites_e": {"Ni1": -0.43, "Ni2": -0.74, "Si1": -0.03, "Si2": -0.14, "Si3": -0.35}, "mean_basin_volumes_Å3": {"La": 19.6, "Ni": 14.4, "Si": 16.0}}, "ground_state": {"method": "r²SCAN", "program": "our DFT code", "energy_above_hull_meV_per_atom": 0, "magnetic_order": "none"}, "run_times": {"this_property": ["Our DFT code, r²SCAN single point with Bader charges (20 atoms, 288 k-points): 21 s on 16 vCPUs (AMD EPYC)."]}}